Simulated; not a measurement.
{"material": "amorphous Ga₀.₇Zr₀.₃O₁.₆₅ on Ge", "family": "amorphous insulators on silicon, germanium and other cubic channels", "design": {"channel": "Ge", "host": "Ga", "guest": "Zr", "share": 0.3, "nitrogen": 0}, "what": "one periodic stack of amorphous Ga₀.₇Zr₀.₃O₁.₆₅ and Ge(001), with two interfaces", "formula": "Ga38Zr16Ge88O105", "method": "A stack is periodic, with two abrupt interfaces on Ge(001), and has no native oxide, interlayer, hydrogen or fixed charge. The insulator has just enough extra anions to take the electrons of the faces' cut bonds. The insulator was melted and quenched between the faces by the learned potential PET-MAD, with every mass set to 25 u, under restraints that keep the channel whole, its back bonds free of anions, the anions apart and the film unpolarised. Then r²SCAN relaxed it for up to about eight steps at one k-point, with the channel's inner planes held, and lined up the two sides by the potentials at their atoms. The insulator's edges are medians over 6 cells of the glass alone, which PET-MAD quenched and r²SCAN relaxed. They are from PBE0 with 1/ε∞ of exact exchange, in one snapshot of PET-MAD's zero-point and 300 K vibrations. The channel's edges are HSE06's at r²SCAN's lattice, with the valence edge raised as spin–orbit coupling raises r²SCAN's. The code is our DFT code, but for the channel's lattice and spin–orbit shift and the glass's ε∞, which are VASP's.", "check_against_measurements": {"summary": "This method failed its check, against internal photoemission from one group on 12 channels and photoemission from seven groups on silicon. Between channels, a change in the insulator's conduction edge over the channel's valence edge was 0.68 eV off (root mean square), where 0.5 was allowed and predicting no change gives 0.70. A change of insulator was 0.69 eV off for electrons, against 0.64, and 0.87 for holes, against 0.92. Without silica, both were about twice as far off as predicting no change. Against internal photoemission, the conduction edges of insulators other than silica lay 0.5 eV too low on silicon, on average, and 0.5 eV too high on germanium. Barriers for holes were 0.7 eV too high on average, and Al₂O₃'s and HfO₂'s on silicon 0.9 to 2.3 eV too high. Nine of the alloy channels weren't compared, SiGe among them. The channel's gap, which the barrier for electrons subtracts, is unchecked, as are the density, the permittivity and the bonds.", "properties": {}}, "caveats": ["The potential feels no long-range field, and it sets where the ions near the interface end up, and so the interface's dipole. Melting eight pairs again in r²SCAN moved their mean barriers by up to 0.7 eV, and the standard errors leave that out.", "A stack has a gap if r²SCAN gives it over 0.3 eV at its one k-point. The others are averaged in, and the mean is unsound if they are the majority.", "By our own rule, a cell is partly crystallised if its cations' strongest Bragg peak is over half a perfect crystal's. Glassy ones have 0.15 to 0.4 of it, and some lie between.", "The hybrid's gaps of these glasses can miss those of real films by about 2 eV either way. Silica's is 9.9 eV against a measured 8.9 (Afanas'ev and Stesmans, 2000)."], "this_stack": {"electron_barrier_ev": 0.912, "hole_barrier_ev": 3.771, "r2scan_gap_at_one_k_point_ev": 0.743}, "mean_of_all_stacks": {"electron_barrier_ev": 1.096, "hole_barrier_ev": 3.588, "percent_with_a_gap": 100.0}, "partly_crystallised": false, "strongest_bragg_peak_of_the_cations": 0.244, "mean_atom_of_the_channel_faces": {"bonds_to_insulator_anions": 2.062, "bonds_to_insulator_cations": 0.125, "bonds_along_the_face": 0.0, "share_with_under_four_bonds": 0.0}, "largest_force_left_ev_angstrom": 0.371, "quench_ps": 14.1, "structure_from_learned_potential": {"lattice_angstrom": [[11.361, 0.0, 0.0], [0.0, 11.361, 0.0], [0.0, 0.0, 34.001]], "sites_fractional": [["Ge", 0.9895, 0.9999, 0.4055], ["Ge", 0.2874, 0.2861, 0.4219], ["Ge", 0.9849, 0.4838, 0.4208], ["Ge", 0.2718, 0.7739, 0.4205], ["Ge", 0.4849, 0.983, 0.4208], ["Ge", 0.7691, 0.2767, 0.4213], ["Ge", 0.4973, 0.4961, 0.4133], ["Ge", 0.7107, 0.7001, 0.4247], ["Ge", 0.132, 0.3793, 0.3794], ["Ge", 0.382, 0.1317, 0.3792], ["Ge", 0.1343, 0.8743, 0.3747], ["Ge", 0.3732, 0.6309, 0.3765], ["Ge", 0.6294, 0.3732, 0.3754], ["Ge", 0.8702, 0.1434, 0.3733], ["Ge", 0.6265, 0.8661, 0.381], ["Ge", 0.8704, 0.6224, 0.3795], ["Ge", 0.0071, 0.2583, 0.3345], ["Ge", 0.2558, 0.0066, 0.3353], ["Ge", 0.9987, 0.7488, 0.3363], ["Ge", 0.2491, 0.5037, 0.3355], ["Ge", 0.5032, 0.2492, 0.3348], ["Ge", 0.7474, 0.9994, 0.3365], ["Ge", 0.5017, 0.7523, 0.3352], ["Ge", 0.7517, 0.5011, 0.3346], ["Ge", 0.125, 0.125, 0.2924], ["Ge", 0.375, 0.375, 0.2924], ["Ge", 0.125, 0.625, 0.2924], ["Ge", 0.375, 0.875, 0.2924], ["Ge", 0.625, 0.125, 0.2924], ["Ge", 0.875, 0.375, 0.2924], ["Ge", 0.625, 0.625, 0.2924], ["Ge", 0.875, 0.875, 0.2924], ["Ge", 0.0, 0.0, 0.2506], ["Ge", 0.25, 0.25, 0.2506], ["Ge", 0.0, 0.5, 0.2506], ["Ge", 0.25, 0.75, 0.2506], ["Ge", 0.5, 0.0, 0.2506], ["Ge", 0.75, 0.25, 0.2506], ["Ge", 0.5, 0.5, 0.2506], ["Ge", 0.75, 0.75, 0.2506], ["Ge", 0.125, 0.375, 0.2088], ["Ge", 0.375, 0.125, 0.2088], ["Ge", 0.125, 0.875, 0.2088], ["Ge", 0.375, 0.625, 0.2088], ["Ge", 0.625, 0.375, 0.2088], ["Ge", 0.875, 0.125, 0.2088], ["Ge", 0.625, 0.875, 0.2088], ["Ge", 0.875, 0.625, 0.2088], ["Ge", 0.0, 0.25, 0.1671], ["Ge", 0.25, 0.0, 0.1671], ["Ge", 0.0, 0.75, 0.1671], ["Ge", 0.25, 0.5, 0.1671], ["Ge", 0.5, 0.25, 0.1671], ["Ge", 0.75, 0.0, 0.1671], ["Ge", 0.5, 0.75, 0.1671], ["Ge", 0.75, 0.5, 0.1671], ["Ge", 0.125, 0.125, 0.1253], ["Ge", 0.375, 0.375, 0.1253], ["Ge", 0.125, 0.625, 0.1253], ["Ge", 0.375, 0.875, 0.1253], ["Ge", 0.625, 0.125, 0.1253], ["Ge", 0.875, 0.375, 0.1253], ["Ge", 0.625, 0.625, 0.1253], ["Ge", 0.875, 0.875, 0.1253], ["Ge", 0.0027, 0.9963, 0.0865], ["Ge", 0.2588, 0.2466, 0.082], ["Ge", 0.0069, 0.4932, 0.0829], ["Ge", 0.2574, 0.7434, 0.0811], ["Ge", 0.5081, 0.9925, 0.0812], ["Ge", 0.7527, 0.2466, 0.0824], ["Ge", 0.5013, 0.4976, 0.0811], ["Ge", 0.7583, 0.7419, 0.0828], ["Ge", 0.1444, 0.3834, 0.0404], ["Ge", 0.3962, 0.1264, 0.039], ["Ge", 0.1319, 0.8809, 0.0458], ["Ge", 0.3769, 0.6152, 0.0343], ["Ge", 0.6382, 0.3783, 0.0403], ["Ge", 0.8783, 0.1112, 0.0441], ["Ge", 0.638, 0.8646, 0.0396], ["Ge", 0.891, 0.6224, 0.0407], ["Ge", 0.0241, 0.2258, 0.009], ["Ge", 0.2448, 0.014, 0.0044], ["Ge", 0.0123, 0.7623, 0.0021], ["Ge", 0.2877, 0.4665, 0.9813], ["Ge", 0.5093, 0.2693, 0.9953], ["Ge", 0.7928, 0.9624, 0.9997], ["Ge", 0.5389, 0.7169, 0.9963], ["Ge", 0.7562, 0.5112, 0.9975], ["O", 0.0439, 0.5459, 0.4635], ["O", 0.1088, 0.6372, 0.8825], ["O", 0.9545, 0.6129, 0.538], ["O", 0.3705, 0.3367, 0.9878], ["Zr", 0.9656, 0.0173, 0.7189], ["Ga", 0.0882, 0.1556, 0.483], ["O", 0.7159, 0.9702, 0.6075], ["O", 0.3238, 0.755, 0.9049], ["O", 0.8445, 0.1461, 0.5729], ["O", 0.2207, 0.4257, 0.6118], ["O", 0.8973, 0.7576, 0.6245], ["O", 0.6009, 0.5927, 0.44], ["Zr", 0.6721, 0.9716, 0.7701], ["Zr", 0.8785, 0.765, 0.784], ["O", 0.9028, 0.8609, 0.9831], ["O", 0.7731, 0.7521, 0.4713], ["Ga", 0.0171, 0.3039, 0.7062], ["O", 0.349, 0.5225, 0.933], ["O", 0.3799, 0.6001, 0.7783], ["O", 0.6077, 0.121, 0.5447], ["O", 0.0471, 0.437, 0.7373], ["O", 0.7477, 0.34, 0.5526], ["Zr", 0.1138, 0.2368, 0.9295], ["O", 0.9655, 0.2559, 0.9613], ["Ga", 0.8088, 0.9858, 0.5583], ["O", 0.5006, 0.6532, 0.6864], ["O", 0.3282, 0.0156, 0.7543], ["O", 0.8144, 0.4603, 0.9538], ["O", 0.4255, 0.5045, 0.6238], ["Zr", 0.3505, 0.4421, 0.5655], ["O", 0.9678, 0.1896, 0.742], ["O", 0.5583, 0.9446, 0.8156], ["O", 0.8699, 0.9, 0.4161], ["O", 0.9935, 0.2626, 0.5038], ["O", 0.5465, 0.7306, 0.6015], ["Ga", 0.2269, 0.7976, 0.6726], ["Ga", 0.2843, 0.4044, 0.6626], ["O", 0.3412, 0.9623, 0.5761], ["O", 0.7434, 0.0125, 0.9545], ["O", 0.3368, 0.5598, 0.858], ["O", 0.1756, 0.4066, 0.9491], ["O", 0.1636, 0.7861, 0.5492], ["Ga", 0.4464, 0.66, 0.6342], ["Ga", 0.8663, 0.9129, 0.4689], ["Ga", 0.7318, 0.4755, 0.7695], ["O", 0.5743, 0.2612, 0.9494], ["O", 0.5995, 0.1767, 0.8689], ["Ga", 0.9343, 0.6901, 0.8726], ["Ga", 0.617, 0.3169, 0.9024], ["O", 0.224, 0.2158, 0.4626], ["O", 0.3724, 0.8834, 0.4359], ["O", 0.3194, 0.7806, 0.718], ["O", 0.8425, 0.6294, 0.6999], ["Zr", 0.0184, 0.9542, 0.8624], ["O", 0.7704, 0.8173, 0.5514], ["O", 0.0097, 0.0354, 0.4567], ["O", 0.4262, 0.0179, 0.9096], ["O", 0.2739, 0.5306, 0.7017], ["O", 0.7449, 0.1339, 0.8005], ["Ga", 0.5274, 0.4009, 0.6517], ["Ga", 0.854, 0.7226, 0.5181], ["O", 0.6401, 0.6063, 0.9808], ["O", 0.237, 0.5316, 0.5318], ["Ga", 0.396, 0.8821, 0.9318], ["O", 0.7105, 0.227, 0.4651], ["Zr", 0.6791, 0.679, 0.7061], ["O", 0.5928, 0.3436, 0.6054], ["O", 0.8587, 0.0515, 0.8758], ["O", 0.9705, 0.8696, 0.7489], ["Ga", 0.8872, 0.403, 0.9109], ["Ga", 0.131, 0.5753, 0.7229], ["O", 0.7144, 0.7978, 0.7495], ["Ga", 0.3853, 0.6319, 0.7246], ["O", 0.9057, 0.3192, 0.6681], ["O", 0.5389, 0.6866, 0.8449], ["O", 0.1098, 0.0652, 0.6936], ["O", 0.9665, 0.9491, 0.5728], ["O", 0.4121, 0.3207, 0.6759], ["O", 0.3257, 0.9486, 0.6679], ["O", 0.1358, 0.3288, 0.671], ["O", 0.1379, 0.033, 0.8215], ["O", 0.8943, 0.9755, 0.6648], ["O", 0.9912, 0.5385, 0.6296], ["O", 0.9715, 0.3789, 0.5799], ["Zr", 0.6806, 0.1949, 0.5897], ["O", 0.8972, 0.8302, 0.8976], ["Ga", 0.2822, 0.9695, 0.8015], ["Ga", 0.9528, 0.6579, 0.6629], ["Ga", 0.2288, 0.1368, 0.8574], ["O", 0.249, 0.2846, 0.8823], ["O", 0.5363, 0.0304, 0.466], ["Ga", 0.6526, 0.8192, 0.8417], ["O", 0.5943, 0.4863, 0.8939], ["O", 0.1134, 0.6282, 0.7733], ["O", 0.9767, 0.8258, 0.499], ["O", 0.0944, 0.6975, 0.6877], ["O", 0.149, 0.0527, 0.5233], ["Ga", 0.0644, 0.3879, 0.6248], ["Zr", 0.1282, 0.635, 0.5055], ["O", 0.3949, 0.3954, 0.4383], ["O", 0.2179, 0.7238, 0.4654], ["O", 0.564, 0.9676, 0.7154], ["O", 0.78, 0.0461, 0.7257], ["Ga", 0.7128, 0.5467, 0.8594], ["O", 0.9006, 0.3356, 0.8065], ["Zr", 0.2028, 0.4587, 0.8883], ["O", 0.1418, 0.4729, 0.8302], ["O", 0.9998, 0.7778, 0.8294], ["Ga", 0.651, 0.1043, 0.4929], ["O", 0.6431, 0.4699, 0.8162], ["O", 0.7754, 0.3065, 0.8857], ["Zr", 0.0038, 0.4675, 0.7954], ["O", 0.8714, 0.5353, 0.8754], ["O", 0.7866, 0.0079, 0.5033], ["Zr", 0.4518, 0.6237, 0.8996], ["O", 0.1364, 0.8905, 0.6323], ["O", 0.3625, 0.0751, 0.8362], ["Zr", 0.7094, 0.7708, 0.6052], ["Ga", 0.4004, 0.9383, 0.7165], ["Ga", 0.508, 0.0369, 0.8641], ["O", 0.6604, 0.4546, 0.6757], ["O", 0.0959, 0.6984, 0.9642], ["Ga", 0.7799, 0.939, 0.9089], ["Ga", 0.8989, 0.2765, 0.5442], ["Ga", 0.9063, 0.5316, 0.5826], ["O", 0.5067, 0.4946, 0.5461], ["O", 0.6374, 0.9089, 0.8856], ["Ga", 0.5265, 0.5865, 0.8011], ["O", 0.6122, 0.5795, 0.7528], ["O", 0.1259, 0.8909, 0.8986], ["O", 0.5043, 0.758, 0.9465], ["O", 0.291, 0.9043, 0.9719], ["O", 0.2733, 0.8145, 0.8156], ["Ga", 0.2571, 0.8359, 0.5901], ["O", 0.3492, 0.2717, 0.5538], ["O", 0.6936, 0.1774, 0.6563], ["Ga", 0.0722, 0.9116, 0.5331], ["O", 0.2992, 0.7274, 0.628], ["O", 0.145, 0.1296, 0.9832], ["O", 0.8621, 0.5742, 0.7813], ["Ga", 0.1644, 0.751, 0.9191], ["O", 0.6885, 0.813, 0.6651], ["Ga", 0.2064, 0.0471, 0.6529], ["Ga", 0.9735, 0.9008, 0.624], ["Ga", 0.8366, 0.2319, 0.7714], ["O", 0.7549, 0.3393, 0.7398], ["Zr", 0.2243, 0.6564, 0.82], ["Ga", 0.7594, 0.1648, 0.8555], ["Zr", 0.2763, 0.1164, 0.5616], ["Ga", 0.6447, 0.4597, 0.5681], ["O", 0.7649, 0.6971, 0.8414], ["O", 0.749, 0.5791, 0.5863], ["O", 0.1952, 0.1409, 0.611], ["O", 0.0351, 0.3666, 0.8952], ["O", 0.8736, 0.3841, 0.4368], ["O", 0.789, 0.8994, 0.8095], ["Ga", 0.7523, 0.3235, 0.6824], ["O", 0.0975, 0.111, 0.8902], ["Zr", 0.7073, 0.9991, 0.6716]]}, "structure_after_r2scan": {"lattice_angstrom": [[11.361, 0.0, 0.0], [0.0, 11.361, 0.0], [0.0, 0.0, 34.001]], "sites_fractional": [["Ge", 0.9904, 0.0008, 0.4045], ["Ge", 0.2885, 0.2873, 0.4207], ["Ge", 0.984, 0.4857, 0.419], ["Ge", 0.2705, 0.7796, 0.4192], ["Ge", 0.4849, 0.9844, 0.4195], ["Ge", 0.7699, 0.2791, 0.4201], ["Ge", 0.4977, 0.4988, 0.4121], ["Ge", 0.7106, 0.7037, 0.423], ["Ge", 0.1323, 0.3804, 0.3793], ["Ge", 0.3827, 0.1331, 0.3789], ["Ge", 0.1335, 0.8764, 0.3738], ["Ge", 0.3715, 0.6331, 0.3766], ["Ge", 0.6289, 0.3745, 0.3751], ["Ge", 0.8711, 0.1442, 0.373], ["Ge", 0.625, 0.8673, 0.3807], ["Ge", 0.87, 0.624, 0.3792], ["Ge", 0.0077, 0.2589, 0.3338], ["Ge", 0.2565, 0.0077, 0.3345], ["Ge", 0.9981, 0.7491, 0.3355], ["Ge", 0.2495, 0.5043, 0.3348], ["Ge", 0.5034, 0.2499, 0.3339], ["Ge", 0.7476, 0.9991, 0.3361], ["Ge", 0.5014, 0.7524, 0.3346], ["Ge", 0.7523, 0.5015, 0.334], ["Ge", 0.125, 0.125, 0.2924], ["Ge", 0.375, 0.375, 0.2924], ["Ge", 0.125, 0.625, 0.2924], ["Ge", 0.375, 0.875, 0.2924], ["Ge", 0.625, 0.125, 0.2924], ["Ge", 0.875, 0.375, 0.2924], ["Ge", 0.625, 0.625, 0.2924], ["Ge", 0.875, 0.875, 0.2924], ["Ge", 0.0, 0.0, 0.2506], ["Ge", 0.25, 0.25, 0.2506], ["Ge", 0.0, 0.5, 0.2506], ["Ge", 0.25, 0.75, 0.2506], ["Ge", 0.5, 0.0, 0.2506], ["Ge", 0.75, 0.25, 0.2506], ["Ge", 0.5, 0.5, 0.2506], ["Ge", 0.75, 0.75, 0.2506], ["Ge", 0.125, 0.375, 0.2088], ["Ge", 0.375, 0.125, 0.2088], ["Ge", 0.125, 0.875, 0.2088], ["Ge", 0.375, 0.625, 0.2088], ["Ge", 0.625, 0.375, 0.2088], ["Ge", 0.875, 0.125, 0.2088], ["Ge", 0.625, 0.875, 0.2088], ["Ge", 0.875, 0.625, 0.2088], ["Ge", 0.0, 0.25, 0.1671], ["Ge", 0.25, 0.0, 0.1671], ["Ge", 0.0, 0.75, 0.1671], ["Ge", 0.25, 0.5, 0.1671], ["Ge", 0.5, 0.25, 0.1671], ["Ge", 0.75, 0.0, 0.1671], ["Ge", 0.5, 0.75, 0.1671], ["Ge", 0.75, 0.5, 0.1671], ["Ge", 0.125, 0.125, 0.1253], ["Ge", 0.375, 0.375, 0.1253], ["Ge", 0.125, 0.625, 0.1253], ["Ge", 0.375, 0.875, 0.1253], ["Ge", 0.625, 0.125, 0.1253], ["Ge", 0.875, 0.375, 0.1253], ["Ge", 0.625, 0.625, 0.1253], ["Ge", 0.875, 0.875, 0.1253], ["Ge", 0.9952, 0.0012, 0.0871], ["Ge", 0.256, 0.2476, 0.0818], ["Ge", 0.0028, 0.4976, 0.0828], ["Ge", 0.2529, 0.7472, 0.0817], ["Ge", 0.5018, 0.9971, 0.0813], ["Ge", 0.7474, 0.2501, 0.0832], ["Ge", 0.4945, 0.5026, 0.0821], ["Ge", 0.7528, 0.7452, 0.0829], ["Ge", 0.1322, 0.3785, 0.0405], ["Ge", 0.3837, 0.1238, 0.0368], ["Ge", 0.1196, 0.8812, 0.047], ["Ge", 0.3644, 0.6148, 0.0346], ["Ge", 0.6244, 0.3782, 0.0421], ["Ge", 0.8644, 0.1103, 0.0439], ["Ge", 0.627, 0.8666, 0.0399], ["Ge", 0.8801, 0.622, 0.0401], ["Ge", 0.0085, 0.2259, 0.0106], ["Ge", 0.2212, 0.0166, 0.0038], ["Ge", 0.9941, 0.7691, 0.0035], ["Ge", 0.2627, 0.4635, 0.9847], ["Ge", 0.4946, 0.2727, 0.9967], ["Ge", 0.7757, 0.964, 0.9989], ["Ge", 0.5245, 0.7175, 0.9987], ["Ge", 0.7359, 0.5121, 0.9998], ["O", 0.0422, 0.5491, 0.4623], ["O", 0.08, 0.649, 0.8863], ["O", 0.9491, 0.6175, 0.5365], ["O", 0.3692, 0.3521, 0.9823], ["Zr", 0.96, 0.0349, 0.7193], ["Ga", 0.0907, 0.1576, 0.4812], ["O", 0.7176, 0.9747, 0.6069], ["O", 0.3002, 0.7747, 0.9046], ["O", 0.8412, 0.1549, 0.5704], ["O", 0.2234, 0.4476, 0.6085], ["O", 0.8992, 0.7686, 0.6239], ["O", 0.6027, 0.5955, 0.4383], ["Zr", 0.692, 0.9734, 0.7704], ["Zr", 0.9054, 0.776, 0.7745], ["O", 0.8888, 0.8676, 0.9823], ["O", 0.7727, 0.7573, 0.4701], ["Ga", 0.026, 0.2927, 0.7032], ["O", 0.3067, 0.5386, 0.9356], ["O", 0.379, 0.6028, 0.7753], ["O", 0.6089, 0.1277, 0.5435], ["O", 0.0536, 0.4365, 0.7347], ["O", 0.752, 0.3539, 0.5524], ["Zr", 0.0807, 0.2419, 0.9296], ["O", 0.9422, 0.2583, 0.964], ["Ga", 0.8064, 0.9935, 0.5571], ["O", 0.5058, 0.6634, 0.6866], ["O", 0.3448, 0.0257, 0.7626], ["O", 0.7735, 0.4416, 0.9561], ["O", 0.4258, 0.5225, 0.6223], ["Zr", 0.3507, 0.4566, 0.5624], ["O", 0.9591, 0.2023, 0.7477], ["O", 0.5666, 0.8996, 0.8], ["O", 0.8715, 0.9015, 0.4156], ["O", 0.9954, 0.2647, 0.502], ["O", 0.5456, 0.7444, 0.6011], ["Ga", 0.2244, 0.8179, 0.6754], ["Ga", 0.2847, 0.4236, 0.6598], ["O", 0.3377, 0.9819, 0.5798], ["O", 0.7173, 0.0112, 0.9542], ["O", 0.2941, 0.5768, 0.8604], ["O", 0.1561, 0.3979, 0.9498], ["O", 0.1632, 0.7975, 0.5516], ["Ga", 0.4474, 0.6767, 0.6351], ["Ga", 0.8679, 0.9163, 0.468], ["Ga", 0.7302, 0.4786, 0.7753], ["O", 0.5672, 0.2565, 0.9518], ["O", 0.5725, 0.198, 0.8724], ["Ga", 0.9042, 0.7068, 0.8727], ["Ga", 0.5994, 0.3373, 0.9081], ["O", 0.2276, 0.2169, 0.4622], ["O", 0.3709, 0.8878, 0.4353], ["O", 0.3259, 0.7951, 0.7183], ["O", 0.8508, 0.6374, 0.6987], ["Zr", 0.9862, 0.9733, 0.8573], ["O", 0.7697, 0.8246, 0.5509], ["O", 0.0115, 0.0359, 0.4562], ["O", 0.4259, 0.0312, 0.9291], ["O", 0.2765, 0.5436, 0.7005], ["O", 0.7242, 0.1466, 0.8007], ["Ga", 0.5266, 0.413, 0.6483], ["Ga", 0.8489, 0.728, 0.5171], ["O", 0.6315, 0.6165, 0.9816], ["O", 0.2352, 0.5425, 0.5293], ["Ga", 0.3742, 0.8863, 0.9372], ["O", 0.7124, 0.2321, 0.4649], ["Zr", 0.6868, 0.6842, 0.7065], ["O", 0.5851, 0.3541, 0.6012], ["O", 0.8279, 0.0745, 0.8742], ["O", 0.0016, 0.8786, 0.7388], ["Ga", 0.8584, 0.4209, 0.9122], ["Ga", 0.1323, 0.5799, 0.722], ["O", 0.7439, 0.809, 0.7465], ["Ga", 0.3883, 0.644, 0.7241], ["O", 0.8994, 0.3125, 0.6709], ["O", 0.5138, 0.6821, 0.8484], ["O", 0.0909, 0.127, 0.6928], ["O", 0.9644, 0.9593, 0.5724], ["O", 0.4089, 0.3315, 0.6709], ["O", 0.3037, 0.9773, 0.677], ["O", 0.1343, 0.354, 0.6677], ["O", 0.1311, 0.0467, 0.8195], ["O", 0.8938, 0.9899, 0.6647], ["O", 0.9853, 0.545, 0.6269], ["O", 0.9744, 0.3845, 0.5774], ["Zr", 0.679, 0.2067, 0.588], ["O", 0.8677, 0.8556, 0.8914], ["Ga", 0.2784, 0.9728, 0.8063], ["Ga", 0.9583, 0.6662, 0.6606], ["Ga", 0.2039, 0.145, 0.8578], ["O", 0.2181, 0.2937, 0.8804], ["O", 0.5387, 0.0305, 0.4649], ["Ga", 0.612, 0.8164, 0.8427], ["O", 0.5622, 0.4984, 0.8976], ["O", 0.0882, 0.6416, 0.7709], ["O", 0.9768, 0.8294, 0.4996], ["O", 0.1001, 0.7019, 0.6856], ["O", 0.1473, 0.0597, 0.5239], ["Ga", 0.0709, 0.403, 0.6205], ["Zr", 0.122, 0.6427, 0.5031], ["O", 0.3956, 0.3969, 0.4369], ["O", 0.2119, 0.7335, 0.4645], ["O", 0.567, 0.9762, 0.714], ["O", 0.78, 0.0636, 0.7235], ["Ga", 0.6797, 0.5675, 0.8635], ["O", 0.8531, 0.368, 0.8018], ["Zr", 0.1703, 0.4691, 0.8911], ["O", 0.1049, 0.489, 0.8312], ["O", 0.9923, 0.7671, 0.8285], ["Ga", 0.6511, 0.1078, 0.4912], ["O", 0.6279, 0.4826, 0.8191], ["O", 0.7491, 0.3287, 0.884], ["Zr", 0.9912, 0.4731, 0.7891], ["O", 0.8324, 0.5631, 0.8849], ["O", 0.7873, 0.0123, 0.5022], ["Zr", 0.4141, 0.6302, 0.9015], ["O", 0.1308, 0.9128, 0.6356], ["O", 0.3458, 0.0631, 0.8499], ["Zr", 0.7101, 0.7775, 0.6046], ["Ga", 0.4035, 0.952, 0.721], ["Ga", 0.4846, 0.0642, 0.8817], ["O", 0.6621, 0.4646, 0.6713], ["O", 0.0732, 0.7079, 0.9641], ["Ga", 0.7512, 0.9607, 0.9057], ["Ga", 0.8994, 0.2827, 0.5417], ["Ga", 0.9008, 0.5337, 0.5802], ["O", 0.5063, 0.5089, 0.5428], ["O", 0.6055, 0.9376, 0.8793], ["Ga", 0.5171, 0.5929, 0.7997], ["O", 0.6215, 0.5948, 0.7547], ["O", 0.0947, 0.8938, 0.8898], ["O", 0.4776, 0.7581, 0.9489], ["O", 0.2418, 0.9093, 0.9667], ["O", 0.2523, 0.8182, 0.8159], ["Ga", 0.2549, 0.8526, 0.5915], ["O", 0.346, 0.2843, 0.5533], ["O", 0.6848, 0.184, 0.6532], ["Ga", 0.0708, 0.9185, 0.5331], ["O", 0.3033, 0.7535, 0.6311], ["O", 0.1267, 0.1347, 0.9826], ["O", 0.8576, 0.5897, 0.7807], ["Ga", 0.1404, 0.7741, 0.921], ["O", 0.691, 0.8184, 0.6647], ["Ga", 0.1926, 0.073, 0.655], ["Ga", 0.9695, 0.9139, 0.6238], ["Ga", 0.815, 0.2415, 0.7689], ["O", 0.7288, 0.3466, 0.7385], ["Zr", 0.1681, 0.6784, 0.8273], ["Ga", 0.7289, 0.1891, 0.8546], ["Zr", 0.27, 0.1314, 0.562], ["Ga", 0.6422, 0.4708, 0.5652], ["O", 0.7399, 0.7149, 0.8425], ["O", 0.7461, 0.5885, 0.585], ["O", 0.1866, 0.1603, 0.6111], ["O", 0.0037, 0.3788, 0.897], ["O", 0.8721, 0.3881, 0.4357], ["O", 0.8485, 0.9331, 0.7998], ["Ga", 0.7468, 0.3307, 0.6827], ["O", 0.0647, 0.1193, 0.8878], ["Zr", 0.7035, 0.0077, 0.6701]]}, "definitions": "The barrier for holes is the channel's valence edge less the insulator's, and that for electrons is the insulator's conduction edge less the channel's. By our own rule, the glass's valence edge passes over one filled level for every 20 anions, which in oxides usually puts it 0.2 to 0.7 eV under the highest, and with nitrogen can put it further. Its conduction edge passes over up to as many empty levels that are spread over fewer than ten atoms.", "run_times": ["r²SCAN and HSE06 on the channel's crystal in our DFT code (8 atoms): 44 s on 16 vCPUs (Intel Xeon).", "melt, quench and vibrations of the glass with PET-MAD, 6 runs (114 atoms): 2,698 to 2,878 s each on 4 vCPUs (AMD EPYC).", "r²SCAN relaxation of the glass in our DFT code, 6 runs (114 atoms): 90 to 799 s each on 16 vCPUs (AMD EPYC, Intel Xeon).", "levels of the glass in our DFT code, once with HSE06 and twice with dielectric-dependent PBE0, 6 runs (114 atoms): 331 to 737 s each on 16 vCPUs (AMD EPYC, Intel Xeon).", "melt and quench of the insulator on the channel with PET-MAD, 10 runs (247 atoms): 568 to 1,208 s each on 16 vCPUs (AMD EPYC, Intel Xeon).", "r²SCAN relaxation of the stack in our DFT code, 10 runs (247 atoms): 283 to 828 s each on 16 vCPUs (Intel Xeon)."]}